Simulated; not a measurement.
{"formula": "GeO2", "space_group": "C2", "property": "Seebeck coefficient against doping and temperature", "of": {"carriers": "holes"}, "method": {"name": "Boltzmann equation at a constant relaxation time, on HSE06's bands with spin–orbit coupling, as our own script fitted them to its levels and r²SCAN's", "program": "The DFT code and BoltzTraP2 26.3.1", "known_error": "In our only tests with gaps over 1 eV in r²SCAN, on three oxides and TiCoSb, whose gaps reach 2.2 eV, it fell short of all 14 measured coefficients, typically by a third. Our checks add no k-points between the lines that a note describes, so a value can occasionally be off by several times what they show, above all where many bands cross near an edge, as in a supercell."}, "notes": ["Each mass is that of one parabolic band with as many holes and the same conductivity or Seebeck coefficient.", "The values without an axis are for grains of all orientations side by side. In so low a symmetry the axes are the conductivity's principal ones, which are found anew at each doping and temperature.", "While one sign of carrier conducts, the coefficient depends on how the relaxation time changes with energy, and not on its length. The second set of values has scattering in proportion to the density of states, which in doped crystals missed measurements by more, nearly always falling short, and sometimes had the wrong sign.", "Doping only moves the Fermi level in the static crystal's bands, which is crude at 10²¹ per cm³. Phonon drag and polarons are left out, and whether the crystal can be so doped or so heated isn't calculated.", "The remaining notes are on the crystal's structure and ground state.", "The gap in r²SCAN is typically 20 to 30% too narrow, by our tests."], "caution": "Some of these results are doubtful; see the notes after them.", "structure": {"cell": {"a": 5.175, "b": 8.785, "c": 8.563, "beta": 93.3}, "sites": [["Ge", "4c", 0.042, 0, 0.1875], ["Ge", "4c", 0.0474, 0.6654, 0.3148], ["O", "2a", 0, 0.0759, 0], ["O", "2b", 0, 0.7378, 0.5], ["O", "4c", 0.0485, 0.809, 0.8172], ["O", "4c", 0.1283, 0.1138, 0.6871], ["O", "4c", 0.1356, 0.505, 0.7393]], "relaxed_in": "r²SCAN", "starting_structure": "a calculated one from the Alexandria database"}, "values": {"net_doping_per_cm3": [1e+18, 1e+19, 1e+20, 1e+21], "seebeck_coefficient_microvolt_per_K": {"300 K": [725, 527, 332, 158], "600 K": [821, 622, 424, 230], "900 K": [864, 666, 468, 270]}, "seebeck_coefficient_with_scattering_by_density_of_states_microvolt_per_K": {"300 K": [640, 442, 246, 70], "600 K": [750, 552, 354, 162], "900 K": [811, 613, 414, 220]}, "seebeck_coefficient_by_axis_microvolt_per_K": {"best conducting": {"300 K": [730, 532, 337, 162], "600 K": [816, 618, 420, 224], "900 K": [852, 654, 456, 257]}, "second": {"300 K": [694, 496, 300, 161], "600 K": [860, 661, 464, 276], "900 K": [919, 720, 522, 327]}, "third": {"300 K": [715, 517, 323, 125], "600 K": [813, 614, 417, 228], "900 K": [887, 689, 491, 298]}}, "conductivity_over_relaxation_time_1e18_per_ohm_m_s": {"300 K": [0.0054, 0.054, 0.52, 4.3], "600 K": [0.0028, 0.028, 0.28, 2.5], "900 K": [0.0018, 0.018, 0.18, 1.7]}, "conductivity_over_relaxation_time_by_axis_1e18_per_ohm_m_s": {"best conducting": {"300 K": [0.013, 0.13, 1.3, 11], "600 K": [0.0068, 0.068, 0.67, 6.1], "900 K": [0.0043, 0.043, 0.43, 4.0]}, "second": {"300 K": [0.0016, 0.016, 0.15, 1.1], "600 K": [0.0009, 0.009, 0.089, 0.83], "900 K": [0.00074, 0.0074, 0.074, 0.72]}, "third": {"300 K": [0.0015, 0.015, 0.15, 1.1], "600 K": [0.00067, 0.0067, 0.066, 0.58], "900 K": [0.00046, 0.0046, 0.045, 0.43]}}, "fermi_level_below_the_valence_band_top_eV": {"300 K": [-0.15, -0.09, -0.03, 0.04], "600 K": [-0.39, -0.27, -0.15, -0.02], "900 K": [-0.64, -0.46, -0.28, -0.1]}, "conductivity_mass_in_electron_masses": {"300 K": [5.2, 5.2, 5.4, 6.6], "600 K": [10, 10, 10, 11], "900 K": [15, 15, 15, 16]}, "seebeck_mass_in_electron_masses": {"300 K": [6.0, 6.0, 6.1, 6.6], "600 K": [6.3, 6.3, 6.3, 6.2], "900 K": [5.9, 5.9, 5.9, 5.8]}, "highest_power_factor_over_relaxation_time_1e10_W_per_m_K2_s": {"300 K": 11, "600 K": 13, "900 K": 13}, "doping_at_that_power_factor_per_cm3": {"300 K": 1e+21, "600 K": 1e+21, "900 K": 1e+21}, "seebeck_coefficient_at_that_power_factor_microvolt_per_K": {"300 K": 161, "600 K": 230, "900 K": 270}, "gap_of_these_bands_eV": 5.62}, "ground_state": {"method": "r²SCAN", "program": "dft", "energy_above_hull_meV_per_atom": 82, "magnetic_order": "none"}, "notes_on_the_results": {"notes": ["The holes are so heavy that they may hop rather than move in bands, which the calculation assumes.", "The bands are r²SCAN's, corrected by a fit to HSE06's own levels at 42 k-points. Near the edges the fit misses a point that is left out of it by about 4 meV, on average.", "The bands have a gap of 5.62 eV, against a gap of 4.39 eV in r²SCAN with spin–orbit coupling.", "Within 0.3 eV of their top, the valence bands have maxima at the zone-boundary point k = (0, 1, 0) (one valley), at the zone-boundary point k = (0.5, 0.5, 0) (one valley, 0.12 eV lower), at Γ (one valley, 0.21 eV lower), at the zone-boundary point k = (0.5, 0.5, −0.5) (one valley, 0.23 eV lower) and further off at other points. Here k is in the reciprocal axes of the conventional cell. Valleys with a barrier of under 15 meV between them count as one. Where two bands cross, the interpolation can make the crossing look like a valley.", "The sums count the calculated bands' states within 1.2 eV of the band edges, with BoltzTraP2's limit on the Fermi function's argument (fd._FD_XMAX) set to 60. For the second set, our script finds the mean squared velocity at each energy in bins of 0.005 meV, on up to eight randomly shifted k-meshes.", "BoltzTraP2 interpolated the bands from 1,234 k-points that symmetry leaves distinct, and misses further points near the edges by about 1 meV. The crystal's lattice planes lie up to 8.5 Å apart, so each k-point near a band edge was put on a line of 16 across the zone, at right angles to those planes. As a check, the sums were repeated with lines of half as many, and with a Fourier series that is smoother from one line to the next, each time with other random shifts. That changes the given tables of Seebeck coefficients and conductivities by 2% or less, with a coefficient's size taken as at least 86 μV/K and at most 500.", "The highest power factor is sought among the dopings of 10¹⁷ to 10²¹ per cm³ that give the coefficient the carriers' own sign, and leave the Fermi level within 0.5 eV of the gap. At 600 and 900 K it is still rising at one of those limits.", "The remaining notes are on the crystal's structure and ground state.", "The crystal lies 82 meV per atom above another structure of this formula, one from the Materials Project in space group P4_2/mnm."]}, "run_times": {"this_property": ["r²SCAN+SOC single point with band energies, 4 runs (12 atoms, 48 k-points): from 11 s (bands at 11 k-points) to 42 s (bands at 116 k-points) on 16 vCPUs (Intel Xeon), summing to 1.8 min.", "Gaussian-process model of a hybrid's correction to the bands, 3 runs: 1 to 2 s each on 4 vCPUs (AMD EPYC), summing to 5 s.", "HSE06+SOC single point with band energies, 2 runs (12 atoms, 24 k-points, light settings): 2.5 min (bands at 13 k-points) and 3.7 min (bands at 18 k-points) on 16 vCPUs (Intel Xeon).", "r²SCAN+SOC single point with band energies, 8 runs (12 atoms, 48 k-points): from 46 s (bands at 134 k-points) to 88 s (bands at 133 k-points) on 16 vCPUs (Intel Xeon), summing to 9.5 min.", "BoltzTraP2, band interpolation and Boltzmann transport, 3 runs (12 atoms, 26 bands): from 64 s (623 irreducible k-points) to 83 s (1,234 irreducible k-points) on 4 vCPUs (AMD EPYC), summing to 3.8 min.", "BoltzTraP2, band interpolation and search for valleys (12 atoms, 26 bands, 171 irreducible k-points): 4 s on 4 vCPUs (AMD EPYC).", "Together these used 4.9 vCPU-hours."]}}